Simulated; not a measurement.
{"formula": "NdTe3", "space_group": "Cmcm", "property": "band gap", "method": {"name": "HSE06, without phonons or spin–orbit coupling", "program": "our DFT code", "known_error": "In our tests HSE06 closed several narrow gaps, of up to 0.3 eV, and an optical one of 0.75 eV. A zero can also be false where the real crystal has a lower symmetry."}, "notes": ["The calculation keeps the crystal's symmetry, so it could miss a gap that needs orbitals or charges to order, or atoms to pair.", "The remaining notes are on the crystal's structure and ground state.", "Nd is calculated as trivalent, with its 4f electrons held in the core, so their moment and levels are left out. Its PAW file is pslibrary's, regenerated with an added f projector that was set by agreement with VASP.", "The ground state's values with spin–orbit coupling are our DFT code's without it, plus the changes that VASP finds in r²SCAN, since our DFT code can't add it with our PAW files that hold 4f electrons in the core."], "values": {"band_gap_eV": 0.0}, "structure": {"cell": {"a": 4.336, "b": 26.269, "c": 4.4}, "sites": [["Nd", "4c", 0, 0.169, 0.25], ["Te", "4c", 0, 0.2946, 0.25], ["Te", "4c", 0, 0.5713, 0.25], ["Te", "4c", 0, 0.9285, 0.25]], "relaxed_in": "r²SCAN+rVV10", "starting_structure": "a measured one from the Crystallography Open Database"}, "ground_state": {"method": "r²SCAN+rVV10", "program": "our DFT code", "energy_above_hull_meV_per_atom": 0, "band_gap_eV": 0.0, "band_gap_with_spin_orbit_eV": 0.0, "magnetic_order_without_4f_moments": "none"}, "run_times": {"this_property": ["Our DFT code, HSE06 single point with band energies (8 atoms, 72 k-points, bands at 7 k-points): 3.5 min on 16 vCPUs (AMD EPYC)."]}}